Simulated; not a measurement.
{"formula": "CsCuHfSe2S", "space_group": "Cmcm", "property": "refractive index and optical absorption", "method": {"name": "r²SCAN+rVV10 by independent particles, moved to HSE06's gap, without excitons, local fields, phonons or spin–orbit coupling", "program": "dft", "known_error": "In our tests on 54 crystals with direct gaps over 1.2 eV, it missed the refractive index measured below the gap by 3% on average, while Abbe numbers were about a quarter too high, and absorption near the edge was often only half the measured."}, "notes": ["The onsets share the error of HSE06's gap. In our tests on nine compounds of Cu with an early transition metal, HSE06 was usually too wide, by 0.3 eV on average, and in two such oxides of Ag it was within 0.25.", "The remaining notes are on the crystal's structure and ground state.", "r²SCAN+rVV10 puts Cu's and Ag's filled d levels too high, so such a compound's gap is typically 0.6 to 1.1 eV too narrow, and can close."], "caution": "Some of these results are doubtful; see the notes after them.", "structure": {"cell": {"a": 3.836, "b": 15.682, "c": 9.915}, "sites": [["Cs", "4c", 0, 0.2624, 0.25], ["Cu", "4c", 0, 0.5329, 0.25], ["Hf", "4a", 0, 0, 0], ["Se", "8f", 0, 0.3837, 0.5473], ["S", "4c", 0, 0.9501, 0.25]], "relaxed_in": "r²SCAN+rVV10", "starting_structure": "a calculated one from the Open Quantum Materials Database"}, "values": {"refractive_index_at_long_wavelengths": 2.68, "electronic_permittivity": 7.2, "refractive_index_at_589_nm": 2.97, "refractive_index_at_589_nm_by_polarisation": {"along a": 3.06, "along b": 2.65, "along c": 3.2}, "birefringence_at_long_wavelengths": 0.412, "birefringence_at_589_nm": 0.546, "abbe_number": null, "onset_of_direct_absorption_at_1_per_μm_eV": 1.38, "onset_above_band_gap_eV": 0.03, "onset_of_direct_absorption_at_10_per_μm_eV": 2.55, "direct_absorption_at_589_nm_per_μm": 3.7, "efficiency_of_an_ideal_solar_cell_0.5_μm_thick_by_direct_absorption_percent": 31.6}, "ground_state": {"method": "r²SCAN+rVV10", "program": "dft", "energy_above_hull_meV_per_atom": 0, "magnetic_order": "none"}, "notes_on_the_results": {"notes": ["Every transition is moved up by 0.60 eV, which makes the least direct gap 1.35 eV, as in HSE06. That is also its band gap.", "The transition across r²SCAN+rVV10's least direct gap, at Γ, is weak: its Kane energy 2|p|²/m is 0.22 eV, as a mean over polarisations (0.65 along a, 0.00 along b and 0.00 along c). The first transition at that point whose mean Kane energy is 1 eV or more lies 1.12 eV higher.", "Some polarisation reaches 1 per μm at 1.35 eV, and at 2.12 eV all of them do, a spread of 0.77 eV. By axis, it is first reached at 1.35 eV along a, 1.98 eV along b and 2.12 eV along c.", "Up to 8 eV, the mean ε₂, smoothed by 0.1 eV, has peaks of 12 at 3.5 eV and 7.5 at 6.5 eV.", "Light of 589 nm lies above the direct gap, so the index there is the real part of a complex one, which we haven't tested and which can change fast with the wavelength. The mean index rises by 0.3907 from 656 to 486 nm, for an Abbe number of 5.1, which doesn't count, since the crystal absorbs at or near those wavelengths.", "Sunlight (AM1.5G) offers 34.8 mA/cm² above the band gap of 1.35 eV, of which a film 500 nm thick on a mirror, with no reflection at its front, absorbs 32.7. With only the radiative loss of a perfect absorber with that gap, a film's efficiency would be 31.6%."]}, "run_times": {"this_property": ["HSE06 single point with band energies (12 atoms, 81 k-points, bands at 5 k-points): 57 s on 16 vCPUs (Intel Xeon).", "r²SCAN+rVV10 single point with independent-particle optics (12 atoms, 120 k-points, 60-point k-mesh for the optics, 157 bands, k·p interpolation between the k-points): 2.3 min on 4 vCPUs (Intel Xeon).", "r²SCAN+rVV10 single point with independent-particle optics (12 atoms, 120 k-points, 1 k-point for the optics, 29 empty bands): 71 s on 4 vCPUs (Intel Xeon).", "Together these used 29 vCPU-minutes."]}}